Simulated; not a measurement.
{"material": "amorphous Ta₅₁Ti₃₁Al₁₈ oxide", "family": "optical oxide films and glasses", "design": {"base": "Ta", "second": "Ti", "second_percent": 31, "third": "Al", "third_percent": 18, "fourth": null, "fourth_percent": 0}, "nominal_atomic_percent": {"Al": 5.69, "O": 68.4, "Ta": 16.11, "Ti": 9.79}, "method": "The learned potential PET-MAD-S 1.6 cooled 6 melts of about 101 atoms (starting temperature 4100 to 4400 K) at 89 to 97 K/ps, with its pressure corrected to DFT's, to 45% of their starting temperature, and then to 300 K in a few ps. r²SCAN+rVV10 then relaxed each glass's atoms and volume at 0 K. Springs kept the hot anions from pairing. So fast a quench leaves more disorder than a real glass has, and the composition may really crystallise or unmix. VASP then calculated the cells in r²SCAN+rVV10 at one k-point, without spin. A cell counts as relaxed if no force is over 0.15 eV/Å. A learned potential proposes how the ions follow a strain or a field, and directions in which it slides are pinned. That can leave one cell's modulus a fifth too high. The moduli are Voigt's averages, an upper bound. Neighbours are counted within 1.32 times the cation's usual distance to its three nearest anions, and their means are over the cations. The mean bond length averages each kind of bond's median. The formation energy is from the elements' crystals and molecules, whose runs had their own cutoff and k-meshes, with no correction. The electrons' responses are plain r²SCAN's. The spectrum is of independent electrons on a finer mesh, with the empty bands raised by HSE06's shift. Tauc's line is fitted where α is 30,000 to 200,000 per cm, and no gap is given where it ends well below the cells' lowest transitions. The index is at 633 nm, from ε∞ in a finite field, with that spectrum's dispersion.", "check_against_measurements": {"summary": "Against measurements on dense films and bulk glasses of oxides and oxynitrides, this method's mean error, and its root-mean-square error in a change, were: density 1% low and 5% (45 cases); Young's modulus 18% low and 21% (29 cases); index 1% high and 3% (34 cases); dielectric constant κ 3% low and 37% (76 cases); Tauc gap 13% low and 23% (31 cases, and 1 with no value). Over amorphous materials of all sorts, they were 1% high and 2% for 50 bond lengths, and 1% high and 13% for 53 coordination numbers. No formation energy or thermal conductivity was compared.", "properties": {"density": {"bar": "met", "least_change_taken_as_resolved": "12%"}, "Young's modulus": {"bar": "missed, with an error in a change of 21% (23% among films), against a bar of 11% and 64% for predicting no change", "least_change_taken_as_resolved": "26%"}, "refractive index": {"bar": "missed, with an error in a change of 4.1% among films, against a bar of 3.5% and 19% for predicting no change", "least_change_taken_as_resolved": "7%"}, "dielectric constant κ": {"bar": "missed, with an error in a change of 37% (45% among films), against a bar of 15% and 90% for predicting no change", "least_change_taken_as_resolved": "57%"}, "Tauc gap": {"bar": "missed, with an error in a change of 23%, against a bar of 9% and 39% for predicting no change", "least_change_taken_as_resolved": "26%"}, "mean bond length": {"bar": "missed, with an error in a change of 2.7% among films, against a bar of 2% and 22% for predicting no change", "least_change_taken_as_resolved": "4%"}, "mean coordination number": {"bar": "missed, with an error in a change of 13% (15% among films), against a bar of 10% and 69% for predicting no change", "least_change_taken_as_resolved": "17%"}}}, "density_g_per_cm3": {"mean": 5.932, "standard_error": 0.052, "cells": 6}, "youngs_modulus_gpa": {"mean": 96.355, "standard_error": 4.353, "cells": 5}, "refractive_index": {"mean": 2.102, "standard_error": 0.014, "cells": 4}, "static_dielectric_constant": {"mean": 19.419, "standard_error": 0.257, "cells": 4}, "tauc_gap_ev": {"mean": 4.44, "standard_error": 0.058, "cells": 4}, "mean_coordination": {"mean": 5.283, "standard_error": 0.051, "cells": 6}, "mean_bond_length_angstrom": {"mean": 1.918, "standard_error": 0.005, "cells": 6}, "formation_energy_ev_per_atom": {"mean": -3.121, "standard_error": 0.003, "cells": 6}, "reuss_lower_bound_on_youngs_modulus_gpa": 84.396, "neighbours": {"Al": {"O": {"number": 4.429, "median_distance_angstrom": 1.791}}, "O": {"Al": {"number": 0.375, "median_distance_angstrom": 1.791}, "Ta": {"number": 1.324, "median_distance_angstrom": 1.958}, "Ti": {"number": 0.743, "median_distance_angstrom": 1.911}}, "Ta": {"O": {"number": 5.639, "median_distance_angstrom": 1.958}}, "Ti": {"O": {"number": 5.203, "median_distance_angstrom": 1.911}}}, "spectrum": {"note": "Near and below the gap it includes the defect states that so fast a quench leaves.", "photon_energy_ev": [3.4, 3.9, 4.4, 4.9, 5.4, 5.9, 6.4, 6.9, 7.4], "epsilon_2": [0.0, 0.0, 0.044, 0.645, 2.506, 4.017, 4.841, 5.057, 5.002]}, "notes_on_the_results": {"remarks": ["Cell 1 gave no elastic constants. They came out unstable, which this method's noise can cause.", "HSE06's highest filled and lowest empty levels at Γ, which may be a defect's, lie 4.25, 4.30, 4.57, 4.32 eV apart in the cells. It puts the six levels on each side of the gap 1.19 eV further apart, on average, than r²SCAN does.", "Tauc's line is fitted to the cells' mean r²SCAN spectrum of independent electrons, raised by that much, where α is 30,000 to 200,000 cm⁻¹. α first reaches 10,000 cm⁻¹ at 4.55 eV and 100,000 cm⁻¹ at 5.05 eV.", "The cells' own indices are 2.084, 2.075, 2.136, 2.112, and those cells' mean density is 5.932 g/cm³."]}, "run_times": ["melt and quench on the learned potential PET-MAD-S 1.6 (with VASP's single points, to correct its pressure), 6 runs (98 to 102 atoms): 5,347 to 9,923 s each on 4 vCPUs (AMD EPYC).", "r²SCAN+rVV10 relaxation in VASP, 6 runs (98 to 102 atoms): 455 to 3,209 s each on 16 vCPUs (AMD EPYC, Intel Xeon).", "r²SCAN response to a field in VASP, 4 runs (101 to 102 atoms): 1,358 to 3,248 s each on 16 vCPUs (AMD EPYC, Intel Xeon).", "r²SCAN+rVV10 force constants in VASP, 4 runs (101 to 102 atoms): 803 to 952 s each on 16 vCPUs (AMD EPYC).", "r²SCAN+rVV10 elastic constants in VASP, with no result: 2,055 s on 16 vCPUs (AMD EPYC).", "HSE06 levels in VASP, 4 runs (101 to 102 atoms): 212 to 368 s each on 16 vCPUs (AMD EPYC, Intel Xeon).", "r²SCAN optical spectrum in VASP, 4 runs (101 to 102 atoms): 615 to 943 s each on 16 vCPUs (AMD EPYC).", "r²SCAN+rVV10 elastic constants in VASP, 5 runs (98 to 102 atoms): 1,013 to 1,692 s each on 16 vCPUs (AMD EPYC, Intel Xeon)."]}